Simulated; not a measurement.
{"formula": "Ca4NdO(BO3)3", "space_group": "Cm", "property": "band gap", "method": {"name": "HSE06, without phonons or spin–orbit coupling", "program": "our DFT code"}, "notes": ["Real 4f levels can lie within the gap, and absorb light below it.", "The remaining notes are on the crystal's structure and ground state.", "Nd is calculated as trivalent, with its 4f electrons held in the core, so their moment and levels are left out. Its PAW file is pslibrary's, regenerated with an added f projector that was set by agreement with VASP."], "structure": {"cell": {"a": 8.12, "b": 15.993, "c": 3.601, "beta": 101.4}, "sites": [["Ca", "4b", 0, 0.1135, 0], ["Ca", "4b", 0.1264, 0.3181, 0.3342], ["Nd", "2a", 0.3559, 0, 0.6678], ["B", "2a", 0.7382, 0, 0.3747], ["B", "4b", 0.3117, 0.1949, 0.7568], ["O", "2a", 0.1774, 0, 0.0864], ["O", "2a", 0.5651, 0, 0.2768], ["O", "4b", 0.1571, 0.1697, 0.5582], ["O", "4b", 0.3237, 0.4251, 0.4234], ["O", "4b", 0.3252, 0.2696, 0.9485], ["O", "4b", 0.4524, 0.1456, 0.7584]], "relaxed_in": "r²SCAN", "starting_structure": "a calculated one from the Materials Project"}, "values": {"band_gap_eV": 6.12, "gap_type": "direct", "valence_top_at": "Γ", "conduction_bottom_at": "Γ", "least_direct_gap_eV": 6.12}, "ground_state": {"method": "r²SCAN", "program": "our DFT code", "energy_above_hull_meV_per_atom": 0, "band_gap_eV": 5.02, "magnetic_order_without_4f_moments": "none"}, "notes_on_the_results": {"on_the_method": {"known_error": "In our tests on 19 crystals other than halides to which it gave over 6 eV, HSE06 missed the measured gap, mostly an edge of absorption, by 0.65 eV on average, and was usually too narrow."}}, "run_times": {"this_property": ["Our DFT code, HSE06 single point with band energies (18 atoms, 24 k-points, bands at 4 k-points): 1.8 min on 16 vCPUs (Intel Xeon)."]}}